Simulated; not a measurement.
{"step": "N2* → 2 N*", "face": "CoSi₂(110)", "about": "Part of a network of reactions for the thermal atomic layer deposition of CoSi2 on itself. The slab was cut from the crystal at rev-vdW-DF2's lattice (a = 5.349 Å), and is 7.6 Å thick, with its lowest 60% of atoms held and Co and Si outermost. In rev-vdW-DF2 its surface energy is 16% above that of the lowest face that was tried, (111), at chemical potentials midway between those of the film's equilibria with its two neighbouring solids. In rev-vdW-DF2's tests of this slab with Cl, CO and an adatom, a finer k-mesh than the energies' moved an energy of adsorption by up to 0.03 eV (1.8%), a wider cell (where the site was the same) by 0.02 eV (1.3%), and more held layers by 0.03 eV (1.8%), where the percentages are of those energies' mean size.", "method": "Plane-wave PAW DFT in our DFT code. rev-vdW-DF2 made the structures and vibrations, from starts that learned potentials proposed, and r²SCAN+rVV10, optB88-vdW and RPBE are single points on those structures. optB88-vdW is close kin to rev-vdW-DF2, so their agreement shows little, and RPBE has no dispersion, so it binds large fragments too weakly. A star marks what is adsorbed. Each fragment is alone in its cell on a clean face, where a film that grows is crowded and rough. Energies are electronic, with no zero-point energy unless they say so. The slab is Co30Si60, with its lowest 54 atoms held, in a cell of 1.21 nm² by 22.5 Å, with a dipole correction. Its k-mesh is 2×2 shifted for structures and 3×3 shifted for energies, which are extrapolated from a Gaussian smearing of 0.2 eV. Each energy had a search for lower electronic states. rev-vdW-DF2's also tested for a magnet, and the other methods have spin only where it found one. Wavenumbers are with the slab held still, so by the reduced mass the stretch of a bond to one of its atoms is too low, by up to about half where that atom is much the lighter. Reactants and products are each at their lowest found, and apart, from runs that aren't among those timed here. Free molecules and solids were relaxed in rev-vdW-DF2 too, in cells and meshes of their own, and each method has one cutoff for them and the slab. Atoms count as bonded within 1.22 times the sum of their covalent radii plus 0.1 Å, and hollows of different stacking aren't told apart.", "search": "The learned potential PET-MAD began 18 scans and 40 guesses with the bonds half made, and refined the lowest, which it also tried at 24 other places. Another learned potential climbed from 32 copies of the lowest tops. DFT tried 3 of the lowest paths, and a lower one may exist. Moves between sites and conformers are taken to be faster than the step. One calculator jumped between all these structures, which is the likely cause of any warning on its trajectory's energy.", "known_errors": ["Against 15 barriers of small molecules on Ru, Rh, Ir and NiAl, derived from measurements (three are those of functionals that match molecular beams, one of them RPBE), the mean absolute error was 0.41 eV (46% of the mean size) in rev-vdW-DF2, 0.50 (55%) in r²SCAN+rVV10, 0.35 (39%) in optB88-vdW and 0.16 (18%) in RPBE. On average rev-vdW-DF2 put the 7 from the gas 0.56 eV (77%) too low, the 5 splittings on the surface 0.29 eV (31%) too low and the 3 recombinations 0.28 eV (22%) too high. In rev-vdW-DF2, 29 differences between them of over 0.2 eV (0.87 on average) were 58% off, and 86% had the right sign. So rev-vdW-DF2 missed our pass mark (0.2 eV and 25%, with differences under 50% off and 85% right in sign). RPBE met it. Trends between faces are barely tested. No measured case had a halogen, a precursor or a large ligand, or was on Mo or a silicide.", "A random 162 steps were searched again on PET-MAD alone, about three times as hard and from another seed. In rev-vdW-DF2 its top was over 0.1 eV lower (about 14% of a typical barrier) in 24, and that much higher in 11. Only 10 of the lower ones were converged saddles that lead to the products, and those were at most 0.5 eV lower.", "As a test of the program alone, VASP made r²SCAN+rVV10 single points on the same structures for 1099 steps of smaller fragments without spin. Its barriers differed from our DFT code's by a mean 0.004 eV (0.6% of their mean size), and by at most 0.03."], "outcome": "The top is a saddle that was converged on DFT's forces, with a negative curvature along its mode. DFT relaxations from its two sides gave the structures before and after it. Those could stop at 0.05 eV/Å, so either may be a shelf and no true minimum.", "top_above_the_reactants_eV": {"rev-vdW-DF2": 1.84, "r²SCAN+rVV10": 1.9, "optB88-vdW": 1.82, "RPBE": 2.3, "range": "0.48 eV, 24% of their mean size (0.08 eV without RPBE)"}, "top_above_the_free_molecule_eV": {"rev-vdW-DF2": 1.18, "r²SCAN+rVV10": 1.19, "optB88-vdW": 1.14, "RPBE": 2.0, "range": "0.86 eV, 62% of their mean size (0.05 eV without RPBE)", "signs": "agree"}, "reaction_energy_eV": {"rev-vdW-DF2": -0.05, "r²SCAN+rVV10": -0.32, "optB88-vdW": -0.15, "RPBE": 0.55, "range": "0.87 eV, 325% of their mean size (0.27 eV without RPBE)", "signs": "differ, but only by RPBE's"}, "rates": {"about": "By transition-state theory, at kT/h over the highest in free energy of the top and the two sides, with no tunnelling, diffusion or count of equivalent paths. Where two fragments meet, a constant is per site, and is to be multiplied by both coverages. The adsorbate's atoms vibrate harmonically on a rigid slab, with imaginary modes and those under 50 cm⁻¹ raised to that, which understates the entropy of what is loosely bound.", "°C": [200, 300, 400], "forward": {"rev-vdW-DF2_zero_point_change_to_the_top_eV": -0.06, "rev-vdW-DF2_prefactor_over_the_top_at_300_°C_per_s": "4.9e+11", "log10_rate_constant_per_s": {"rev-vdW-DF2": [-7.3, -4.0, -1.7], "r²SCAN+rVV10": [-7.9, -4.5, -2.1], "optB88-vdW": [-7.1, -3.8, -1.5], "RPBE": [-12.1, -8.0, -5.1], "range": [5.0, 4.2, 3.6], "range_without_RPBE": [0.8, 0.7, 0.6]}}, "backward": {"rev-vdW-DF2_zero_point_change_to_the_top_eV": -0.04, "rev-vdW-DF2_prefactor_over_the_top_at_300_°C_per_s": "3.9e+12", "log10_rate_constant_per_s": {"rev-vdW-DF2": [-7.2, -3.7, -1.2], "r²SCAN+rVV10": [-10.7, -6.6, -3.7], "optB88-vdW": [-8.0, -4.4, -1.8], "RPBE": [-5.7, -2.5, -0.2], "range": [5.0, 4.1, 3.5], "range_without_RPBE": [3.5, 2.9, 2.5]}}, "from_the_gas": {"about": "Of an ideal gas that is trapped at every collision, and then either leaves or takes this step, on 15 sites a nm².", "collisions_per_site_and_s_at_10_Pa": [15000.0, 14000.0, 13000.0], "log10_chance_per_collision": {"rev-vdW-DF2": [-16.3, -14.1, -12.5], "r²SCAN+rVV10": [-16.4, -14.2, -12.5], "optB88-vdW": [-15.8, -13.7, -12.1], "RPBE": [-25.0, -21.2, -18.6], "range": [9.2, 7.5, 6.5], "range_without_RPBE": [0.6, 0.5, 0.4]}}}, "in_rev-vdW-DF2": {"apart": {"N2*": "N to 1 Co", "N*": "N to 1 Co and 2 Si"}, "along_the_path": {"before": {"eV_against_the_top_on_the_structures_mesh": -0.69, "parting_N1–N2_Å": 1.34, "bonded": "N to 1 Co and 1 Si; N to 2 Si"}, "top": {"eV_against_the_top_on_the_structures_mesh": 0.0, "parting_N1–N2_Å": 1.85, "bonded": "N to 1 Co and 1 Si; N to 1 Co and 2 Si"}, "after": {"eV_against_the_top_on_the_structures_mesh": -1.92, "parting_N1–N2_Å": 3.98, "bonded": "N to 1 Co and 2 Si (×2)"}}, "at_the_top": {"bonds_to_the_slab_Å": {"N1–Si(s)": [1.81], "N1–Co(s)": [1.83], "N2–Si(s)": [1.72, 1.76], "N2–Co(s)": [2.23]}, "bader_charge_e": -2.66, "bader_charges_e": {"N1": -1.09, "N2": -1.56}, "work_function_eV": {"clean": 5.09, "with_it": 5.2}, "d_band_centre_of_the_bonded_atoms_when_clean_eV": -1.32, "largest_move_of_a_slab_atom_Å": 0.46, "wavenumbers_cm-1": "371i 270 343 484 486 829", "structure_Å": "N1 0.00 0.00 0.93; N2 0.43 1.72 0.40; Co(s) -1.54 -0.43 0.03; Si(s) 0.69 -1.51 0.19; Co(s) 0.39 2.17 -1.78; Si(s) -1.22 1.84 -0.07; Si(s) 1.88 2.65 0.06"}}, "notes": ["No barrier was sought between the gas and its adsorbed state."], "run_times": ["a search for a fragment's poses with the learned potential PET-MAD (92 atoms): 228 s on 16 vCPUs (Intel Xeon).", "a search for a step's saddles with the learned potential PET-MAD (92 atoms): 1,173 s on 16 vCPUs (Intel Xeon).", "rev-vdW-DF2 search for a saddle and its ends in our DFT code, with the learned potential PET-MAD choosing the steps, 2 runs (92 atoms): 1,141 to 1,313 s each on 16 vCPUs (AMD EPYC, Intel Xeon).", "rev-vdW-DF2 relaxation of a slab in our DFT code (90 atoms): 25 s on 16 vCPUs (AMD EPYC).", "rev-vdW-DF2 single point on a slab in our DFT code, with a search for lower electronic states, 3 runs (90 to 92 atoms): 28 to 492 s each on 16 vCPUs (AMD EPYC, Intel Xeon).", "r²SCAN+rVV10 single point on a slab in our DFT code, with a search for lower electronic states, 2 runs (90 to 92 atoms): 234 to 238 s each on 16 vCPUs (AMD EPYC, Intel Xeon).", "optB88-vdW single point on a slab in our DFT code, with a search for lower electronic states, 2 runs (90 to 92 atoms): 46 to 48 s each on 16 vCPUs (AMD EPYC, Intel Xeon).", "RPBE single point on a slab in our DFT code, with a search for lower electronic states, 2 runs (90 to 92 atoms): 44 to 50 s each on 16 vCPUs (Intel Xeon).", "searches for saddles and their ends with a learned potential, and not DFT (92 atoms): 22 s on one shared H100.", "rev-vdW-DF2 force constants of an adsorbate by finite differences in our DFT code (92 atoms): 325 s on 16 vCPUs (Intel Xeon)."]}